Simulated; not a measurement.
{"formula": "NbFeCo2", "space_group": "P4/mmm", "property": "magnetic moments under pressure", "method": {"name": "r²SCAN, from cells of slightly less and more volume with the shape and atoms relaxed, at 0 K", "program": "dft", "known_error": "In our tests of r²SCAN on three strongly magnetic metals, the net moment's fall with pressure was within 12% of the measured one in two of them, but three times too small in YFe₂, and in 29 crystals whose d ln m/d ln V was 1 or more, another meta-GGA found no magnetic order in half, and typically differed by a factor of two in the rest."}, "notes": ["The remaining notes are on the crystal's structure and ground state.", "r²SCAN puts the magnetic metals Cr, Fe and Co too low in energy beside many of their compounds, so one that has been made can seem unstable, most of all where that element is among its competing phases.", "r²SCAN can give a metal moments that are too large, or that the real one lacks, and can choose the wrong order."], "caution": "The crystal's structure or ground state is in some doubt; see the notes after the results.", "structure": {"cell": {"a": 4.247, "c": 2.913}, "sites": [["Nb", "1a", 0, 0, 0], ["Fe", "1c", 0.5, 0.5, 0], ["Co", "2e", 0, 0.5, 0.5]], "relaxed_in": "r²SCAN", "starting_structure": "a calculated one from the Alexandria database"}, "values": {"log_moment_slope_with_log_volume": 0.51, "hydrostatic_bulk_modulus_GPa": 187}, "ground_state": {"method": "r²SCAN", "program": "dft", "energy_above_hull_meV_per_atom": 147, "magnetic_order": "ferromagnetic"}, "notes_on_the_results": {"notes": ["With 2% less and more volume (steps of 0.02 in ln V), and the shape and atoms relaxed, in the same magnetic order, the pressure changes by +3.91 and −3.59 GPa, which is a bulk modulus of 187 GPa. Each 1% of volume changes a by 0.34% and c by 0.32%.", "The integral of the spin density's size, which is 1.81 μB per atom, changes by −1.04% when squeezed and by +1.02% when stretched, so d ln m/d ln V is 0.51. The net moment changes by −0.045 and +0.041 μB per formula unit.", "The remaining notes are on the crystal's structure and ground state.", "The crystal's relaxation moved far from the starting structure."]}, "run_times": {"this_property": ["r²SCAN relaxation in a fixed cell, 5 runs (4 atoms, 3,872 k-points, spin-polarised, 1 step): 11 to 29 s each on 16 vCPUs (Intel Xeon), summing to 88 s."]}}